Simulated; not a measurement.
{"formula": "Mn4AsP3", "space_group": "Pmm2", "property": "electric field gradients and quadrupole couplings", "method": {"name": "r²SCAN", "program": "dft", "known_error": "In our tests on 74 crystals, none a known magnet or with a U, 83 quadrupole couplings lay typically 10% from the measured ones, but small ones can be far off, and in four salts with nearly degenerate d orbitals Fe's Mössbauer splittings were mostly 1.6 to 3 times too large."}, "notes": ["The gradients are for atoms at rest. Vzz is the tensor's principal value of largest size. A coupling is the size of eQVzz/h, for the isotope's tabulated quadrupole moment Q (Stone, IAEA, INDC(NDS)-0833, 2021). A site's number counts its element's sites in the structure's order.", "The gradients are those of the magnetic state, whose order, uneven filling of the orbitals or slight distortion can give a site a gradient or an asymmetry that the structure's symmetry forbids. Where it makes a site's atoms differ, the largest is given. An NQR line leaves out the hyperfine field of that order, which would split it.", "The remaining notes are on the crystal's structure and ground state.", "r²SCAN can give a metal moments that are too large, or that the real one lacks, and can choose the wrong order.", "r²SCAN's large moments on Mn made several metals' volumes over 5% too large in our tests."], "structure": {"cell": {"a": 3.517, "b": 5.656, "c": 6.032}, "sites": [["Mn", "2g", 0, 0.2543, 0], ["Mn", "2h", 0.5, 0.2576, 0.4797], ["As", "1a", 0, 0, 0.6544], ["P", "1b", 0, 0.5, 0.3262], ["P", "1c", 0.5, 0, 0.1547], ["P", "1d", 0.5, 0.5, 0.8209]], "relaxed_in": "r²SCAN", "starting_structure": "a calculated one from the Materials Project"}, "values": {"sites": {"Mn1": {"Vzz_1e21_V_per_m2": -2.44, "asymmetry": 0.27, "isotope": "55Mn", "quadrupole_coupling_size_MHz": 19.4, "highest_NQR_line_MHz": 5.75}, "Mn2": {"Vzz_1e21_V_per_m2": -2.46, "asymmetry": 0.03, "isotope": "55Mn", "quadrupole_coupling_size_MHz": 19.6, "highest_NQR_line_MHz": 5.89}, "As": {"Vzz_1e21_V_per_m2": -1.72, "asymmetry": 0.35, "Vzz_axis": "along b", "isotope": "75As", "quadrupole_coupling_size_MHz": 12.9, "highest_NQR_line_MHz": 6.6}, "P1": {"Vzz_1e21_V_per_m2": -1.71, "asymmetry": 0.62}, "P2": {"Vzz_1e21_V_per_m2": -1.47, "asymmetry": 0.47}, "P3": {"Vzz_1e21_V_per_m2": 2.69, "asymmetry": 0.05}}}, "ground_state": {"method": "r²SCAN", "program": "dft", "energy_above_hull_meV_per_atom": 28, "magnetic_order": "antiferromagnetic"}, "notes_on_the_results": {"notes": ["By Löwdin's projections, As's p orbital along the axis of Vzz holds 1.32 electrons, and the two across it 1.28 each on average. These counts move charge from anions to cations, so they compare only between sites with like neighbours, and to about 0.03 electron. In our tests an imbalance of under 0.2 electron followed the gradient poorly.", "At Mn1, Mn2, P1, P2 and P3, a coarser mesh of k-points may change the gradient by up to a quarter, or by 0.04 × 10²¹ V/m² where it is small.", "The remaining notes are on the crystal's structure and ground state.", "The crystal's relaxation began in space group Pm with 8 atoms in the primitive cell, and ended within 0.03 Å of the higher symmetry of space group Pmm2.", "Another structure of this formula, one from the Materials Project in space group Pmm2 too but with its atoms arranged differently, lies 12 meV per atom below the crystal."]}, "run_times": {"this_property": ["r²SCAN single point with electric field gradients, 2 runs (16 atoms, spin-polarised): 2.2 min (350 k-points) and 4.8 min (792 k-points) on 16 vCPUs (AMD EPYC).", "r²SCAN single point (16 atoms, 350 k-points, spin-polarised): 3.0 min on 16 vCPUs (AMD EPYC).", "Together these used 2.6 vCPU-hours."]}}